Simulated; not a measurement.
{"formula": "MgFe5", "space_group": "F-43m", "property": "optical response and colour of a metal", "method": {"name": "r²SCAN", "program": "dft", "known_error": "In our tests on 21 metals, its reflectance near 633 nm missed the measured one by 4 percentage points in the median, but by 19 to 28 in copper, TiN and AuAl₂, and in an earlier test by 38 in VN."}, "notes": ["The spectrum is that of independent particles, without local fields or spin–orbit coupling. The free electrons' damping isn't calculated, but taken as 0.1 eV. The transitions between bands are smeared by 0.1 eV, and their lifetimes, which would smooth peaks and dips, are left out.", "A reflectance is a flat surface's at normal incidence, and the colour is that of its mirror reflection in daylight. They and ε are means over polarisations. The film is free-standing and has that mean ε, and the sunlight is AM1.5G. The sphere is far smaller than the wavelength, and a value for a range is a mean over photon energy. The dip is the lowest clear local minimum from 390 to 750 nm, and its place is only rough.", "These are the figures of the magnetic order that is given, and can change much with that order. The plasma energy and colour can be far off if the moments are false.", "The lowest plasmon is taken as the first energy at which ε₁ rises through zero with an ε₂ under 2, or under 5 if that zero is sharp. The strongest peak of energy loss can lie far higher. Over 8 eV ε₁ often grazes zero, so the plasmon can be many eV wide, and another zero could have counted. Its energy hasn't been tested against measurement.", "The remaining notes are on the crystal's structure and ground state.", "r²SCAN puts the magnetic metals Cr, Fe and Co too low in energy beside many of their compounds, so one that has been made can seem unstable, most of all where that element is among its competing phases.", "r²SCAN can give a metal moments that are too large, or that the real one lacks, and can choose the wrong order."], "values": {"unscreened_plasma_energy_of_free_electrons_eV": 4.9, "lowest_plasmon_eV": 13.02, "interband_onset_eV": null, "reflectance_percent": {"450 nm": 54, "550 nm": 56, "633 nm": 55, "650 nm": 54}, "permittivity_at_633_nm": {"ε1": -1.7, "ε2": 19}, "dip_in_reflectance": {"wavelength_nm": 440, "reflectance_percent": 54}, "interband_ε2": {"0.5 eV": 111, "0.75 eV": 41, "1 eV": 29, "1.25 eV": 23, "1.5 eV": 21, "2 eV": 19, "3 eV": 15, "5 eV": 4.9}, "plasmonic_quality_−ε1/ε2_at_633_nm": 0.09, "colour_CIELAB": {"L*": 79, "a*": -1, "b*": 1, "C*": 1}, "sunlight_absorbed_by_an_opaque_piece_percent": 36, "daylight_through_a_10_nm_film_percent": 23, "absorption_of_a_small_sphere_in_water_um2_per_um3": {"400 to 700 nm": 16, "700 to 1350 nm": 5.7}, "mean_interband_ε2_from_800_to_2500_nm": 36}, "structure": {"cell": {"a": 6.825}, "sites": [["Mg", "4a", 0, 0, 0], ["Fe", "4c", 0.25, 0.25, 0.25], ["Fe", "16e", 0.624, 0.624, 0.624]], "relaxed_in": "r²SCAN", "starting_structure": "a calculated one from the Alexandria database"}, "ground_state": {"method": "r²SCAN", "program": "dft", "energy_above_hull_meV_per_atom": 194, "magnetic_order": "ferromagnetic"}, "notes_on_the_results": {"notes": ["With the transitions between bands, the lowest plasmon lies at 13.02 eV, where the mean ε₁ rises through zero and ε₂, with the free electrons' part, is 1.4.", "Up to 8 eV, the mean ε₂ of the transitions between bands has a local peak of 5.6 at 6.5 eV. It is already over 1 at 0.3 eV, the lowest energy that is looked at, so no onset is given. A clear window, in which it stays under 1 just above the plasmon, is looked for only where the plasmon lies under 5 eV.", "The absorption of a small sphere of it in water has no strong, clear peak between 0.5 and 5 eV, but rises to 107 μm² per μm³ by 5 eV. The sphere's plasmon needs ε₁ near −3.5 and a small ε₂."]}, "run_times": {"this_property": ["r²SCAN single point with independent-particle optics (6 atoms, 10×10×10 k-mesh, 104 bands, k·p interpolation between the k-points, spin-polarised): 1.7 min on 4 vCPUs (Intel Xeon)."]}}